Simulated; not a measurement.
{"formula": "Ir3S8", "space_group": "R-3", "property": "altermagnetism and spin splitting", "method": {"name": "r²SCAN", "program": "dft", "known_error": "Its classing of a given order agreed with a second analysis for all 137 antiferromagnets in our tests, so it is as sure as the calculated order and structure."}, "notes": ["The values leave out spin–orbit coupling.", "The remaining notes are on the crystal's structure and ground state.", "The ground state's two gaps alone don't show whether spin–orbit coupling has inverted the bands."], "caution": "The crystal's structure or ground state is in some doubt; see the notes after the results.", "structure": {"cell": {"a": 7.993, "c": 9.965}, "sites": [["Ir", "9d", 0.5, 0, 0.5], ["S", "6c", 0, 0, 0.1283], ["S", "18f", 0.0208, 0.264, 0.3679]], "relaxed_in": "r²SCAN", "starting_structure": "a calculated one from the Materials Project"}, "values": {"is_altermagnet": false, "largest_spin_moment_within_a_sphere_μB": 0.22}, "ground_state": {"method": "r²SCAN", "program": "dft", "energy_above_hull_meV_per_atom": 0, "magnetic_order": "antiferromagnetic"}, "notes_on_the_results": {"notes": ["In the calculated order, spins are parallel out to 2.56 Å, and opposed in all of the S1–S1 pairs at 4.68 Å and in all at 5.69 Å. An element's sites are numbered as they come in the structure. The real crystal's pattern can be another.", "It isn't an altermagnet, since a translation takes one spin's atoms to the other's, which makes the two spins' bands the same at every k-point. None of the orders that were searched is one.", "The remaining notes are on the crystal's structure and ground state.", "Learned potentials relaxed some other structures of this formula and put them higher, and DFT didn't calculate them, so one may still be lower.", "DFT often gives a metal weak moments that the real one lacks, so this one's may not be real.", "The ground state's bands, in r²SCAN, touch or overlap only slightly, and that functional can close a real gap."]}}